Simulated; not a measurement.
{"property": "formation energy and charge levels of a defect in a 2D semiconductor or insulator", "host": "monolayer SnSe₂ (1T)", "formula": "SnSe2", "defect": "an adatom of Bi", "symbol": "Bi_ad", "series": ["Adatoms on monolayer SnSe₂, with what is put in changing", "Monolayers with Bi as an adatom, with the host changing"], "method": "Plane-wave PAW DFT in our DFT code, on a free-standing monolayer that repeats only in its plane, with no symmetry and no vibrations. r²SCAN+rVV10 made 99 rough relaxations in a cell of 36 sites at one k-point, from different sites, remade bonds, random moves and net spins, and from the lowest neutral shapes among 120 relaxations in the learned potential PET-MAD and in another. r²SCAN+rVV10 relaxed the lowest few at each charge in the main cell of 108 sites at Γ, and HSE06, which has no dispersion here, relaxed the lowest few of those, and each charge's shape at the next. r²SCAN+rVV10 also tried HSE06's lowest. rev-vdW-DF2 relaxed only r²SCAN+rVV10's lowest, or failing that HSE06's. Each of these three functionals has its own lattice, which is held. Forces were brought under 0.025 eV/Å. The charges from −2 to +2 were tried. The screened hybrid is a single point on HSE06's structure. It is r²SCAN with a share of exact exchange that follows the sheet's calculated screening, from 10% at short range to 100% at long range. Spin–orbit coupling is only in the values that name it, which are single points with any moment along the normal. Each listed charge's lowest state in the main cell was tested by our DFT code's search for lower electronic states. A charged cell is corrected to a lone defect by our own form of the dielectric-slab correction (after Komsa and others, Phys. Rev. X 4, 031044), with r²SCAN+rVV10's static polarisabilities and the far atoms' potentials.", "lab_check_and_known_error": "This kind missed its lab check for levels, sites and ionisation energies, and passed it for the type of doping. The levels were measured by tunnelling in Mo and W dichalcogenides on substrates, while these sheets are free, and are themselves uncertain by 0.1 to 0.35 eV. With spin–orbit shifts added, HSE06's one-electron levels missed 21 measured depths by 0.30 eV on average (14% of the gap, against a mark of 10%), mostly by being shallower, and ordered 87% of clearly different pairs rightly. Its charge transition levels missed 12 by 0.29 eV (15%), the screened hybrid's by 0.27 (14%), and both ordered only 55% rightly. HSE06 had the measured type of doping in 24 of 26 cases, and the site, shape or spin in 10 of 14, some of them measured on thicker crystals, and two hosts' ionisation energies missed by 3% on average. Before doubtful measurements were set aside those were 25 of 29, 10 of 15 and, for three hosts, 6%. No formation energy was checked against a measurement. In r²SCAN+rVV10, and mostly in Mo and W dichalcogenides, a cell about twice as large moved formation energies and levels by 0.02 eV on average (under 1% of the mean energy or gap), though a shallow carrier's can move by 0.2. In that functional VASP repeated 49 formation energies to 0.02 eV on average (0.7% of their mean size), and 99 levels to under 0.01 eV (0.3% of the gap). In 59 cases from across this kind, a search with three times the starts found an HSE06 state that was over 0.1 eV lower (4% of a typical gap) at 10 of 195 charges, by up to 0.85 eV, though at none in a Mo or W dichalcogenide.", "definitions": "A defect counts as named while its guests stay near their sites and no other atom leaves its own by most of a bond. Other defects of the same atoms, such as swaps, weren't searched in full. Charge transition levels are thermodynamic, between the lowest shapes and spins found at each charge, and include the weakly screened energy of charging a sheet in vacuum. Of the band gaps, only the screened hybrid's and G₀W₀'s have that energy too, so a level just beyond another method's edge (a negative depth) can be inside a free sheet's gap. The screened hybrid's depths can be a few tenths of an eV too large, as its gap is mostly wider than G₀W₀'s and lacks spin–orbit coupling. A substrate or a dielectric would narrow the gap, and make donors and acceptors shallower. A carrier spreads over the cell if its mean weight on the outer half of the atoms is over 60% of that on all. A charge that is only such a carrier isn't counted, and a method that doesn't hold a charge has no value for its levels. A defect that is positive at mid-gap acts as a donor, and one that is negative as an acceptor, while a neutral one may still be a deep trap. There two charges are given where a level lies within 0.1 eV, and a neutral defect's spread carrier counts as given up. The screening length is 2π times the in-plane polarisability. One-electron levels are Kohn–Sham eigenvalues above that method's valence band, aligned by the far atoms with no charge correction. They're among the ten bands on either side of the last filled one, less those that spread over the cell. Without spin or spin–orbit coupling each holds two electrons. HSE06's solid reservoirs have r²SCAN+rVV10's cells, which are scaled to its own minimum unless they hold layers, chains or molecules. In a limit that is rich in one of the host's elements, the monolayer sets the other's, and no further compound is considered. A method in which the monolayer is unstable against its elements has no such limits. Heights count from the bent sheet, and nearest atoms are in Å from the defect's middle, with z along the normal. Moments are Hirshfeld's. A small v is a vacancy.", "notes": ["At the charge -2, r²SCAN+rVV10 didn't hold a further electron at the defect.", "The charge +3 wasn't tried, and may be stable too.", "In the screened hybrid the charge +2 is stable over less than 0.15 eV, which is within the method's error."], "host_values": {"lattice_constants_Å": {"HSE06": [3.823], "r²SCAN+rVV10": [3.815], "rev-vdW-DF2": [3.848]}, "bonds_in_HSE06_Å": {"Sn–Se": [2.7]}, "band_gap_eV": {"HSE06": 1.52, "screened hybrid": 2.36, "r²SCAN+rVV10": 1.1, "rev-vdW-DF2": 0.71, "r²SCAN+rVV10 with spin–orbit coupling": 1.08, "G₀W₀ from r²SCAN, on HSE06's structure": 2.19}, "valence_band_from_the_vacuum_eV": {"HSE06": -6.58, "screened hybrid": -7.05, "r²SCAN+rVV10": -6.34, "rev-vdW-DF2": -6.17, "r²SCAN+rVV10 with spin–orbit coupling": -6.29}, "static_screening_length_in_r²SCAN+rVV10_Å": 57.8, "carriers_trapped_by_the_perfect_sheet": {"about": "In the same cells and methods, the sheet with no defect was searched for a pair of holes or of electrons that traps itself, from joined atoms and broken bonds, and in HSE06 for a single carrier, from a few distortions. A positive depth means that they are lower trapped than in the band, and a negative one that the state is metastable. No barrier to trapping was calculated, and none of this was checked against a measurement.", "states": [{"carriers": "two holes", "structure_in_HSE06": "Of the host's atoms, these have drawn together: Se–Se from 3.82 to 2.39 Å. Of the host's atoms, these have drawn apart: Se–Sn from 2.70 to 3.85 Å (×2). The sheet bends by 0.2 Å across the cell.", "transition": "(+2/0)", "above_the_valence_band_eV": {"HSE06": -0.08, "screened hybrid": 0.24, "r²SCAN+rVV10": -0.44}}]}, "formation_energy_eV_per_formula_unit": {"HSE06": -1.22, "r²SCAN+rVV10": -1.11, "rev-vdW-DF2": -0.81}}, "formation_energy_when_neutral_eV": {"caution": "Some of these results are doubtful; see the notes after them.", "from solid Bi (R-3m)": {"HSE06": 0.85, "r²SCAN+rVV10": 0.82, "rev-vdW-DF2": 0.29}, "notes_on_the_results": {"caution": ["A carrier spreads over the cell, so this value depends on the cell's size. In r²SCAN+rVV10 it moves by +0.26 eV from Γ to the zone's boundary."]}}, "energy_released_as_the_free_neutral_atom_joins_the_sheet_eV": {"HSE06": 1.45, "r²SCAN+rVV10": 1.72, "rev-vdW-DF2": 2.5}, "charge_with_the_Fermi_level_at_mid_gap": {"HSE06": "+1", "screened hybrid": "+1", "r²SCAN+rVV10": "+1", "rev-vdW-DF2": "+1"}, "charges_stable_within_the_gap": {"HSE06": [1, 0], "screened hybrid": [2, 1, 0]}, "charge_transition_levels": [{"transition": "(+2/+1)", "from_the_vacuum_eV": {"HSE06": -6.61, "screened hybrid": -6.73, "r²SCAN+rVV10": -6.59, "rev-vdW-DF2": -6.54, "r²SCAN+rVV10 with spin–orbit coupling": -6.5}, "above_the_valence_band_eV": {"HSE06": -0.03, "screened hybrid": 0.31, "r²SCAN+rVV10": -0.26, "rev-vdW-DF2": -0.37, "r²SCAN+rVV10 with spin–orbit coupling": -0.21}, "below_the_conduction_band_eV": {"HSE06": 1.56, "screened hybrid": 2.05, "r²SCAN+rVV10": 1.36, "rev-vdW-DF2": 1.08, "r²SCAN+rVV10 with spin–orbit coupling": 1.29}, "notes_on_the_results": {"caution": ["In HSE06 and the screened hybrid the perfect sheet's own level for trapped holes is deeper than this one or within 0.2 eV of it, so in this step the defect holds them little better, if at all."]}}, {"transition": "(+1/0)", "caution": "Some of these results are doubtful; see the notes after them.", "from_the_vacuum_eV": {"HSE06": -5.42, "screened hybrid": -5.44, "r²SCAN+rVV10": -5.56, "rev-vdW-DF2": -5.77, "r²SCAN+rVV10 with spin–orbit coupling": -5.55}, "above_the_valence_band_eV": {"HSE06": 1.16, "screened hybrid": 1.61, "r²SCAN+rVV10": 0.77, "rev-vdW-DF2": 0.4, "r²SCAN+rVV10 with spin–orbit coupling": 0.74}, "below_the_conduction_band_eV": {"HSE06": 0.37, "screened hybrid": 0.75, "r²SCAN+rVV10": 0.33, "rev-vdW-DF2": 0.31, "r²SCAN+rVV10 with spin–orbit coupling": 0.34}, "notes_on_the_results": {"caution": ["A carrier spreads over the cell, so this is a shallow, band-like level whose depth is mostly set by the cell's size, above all in the screened hybrid. In r²SCAN+rVV10 it moves by +0.19 eV from Γ to the zone's boundary."]}}, {"transition": "(0/-1)", "caution": "Some of these results are doubtful; see the notes after them.", "from_the_vacuum_eV": {"HSE06": -4.55, "screened hybrid": -4.52}, "above_the_valence_band_eV": {"HSE06": 2.03, "screened hybrid": 2.52}, "below_the_conduction_band_eV": {"HSE06": -0.51, "screened hybrid": -0.16}, "notes_on_the_results": {"caution": ["A carrier spreads over the cell at one of the two charges, so this value depends on the cell's size. At the charge -1 the carrier is lower when spread over the cell in HSE06, where a higher state that holds it is counted."]}}], "agreement_of_the_methods": "HSE06, r²SCAN+rVV10 and rev-vdW-DF2 agree on the sign of the formation energy from the elements, and span 0.56 eV, or 66% of the largest. HSE06, screened hybrid, r²SCAN+rVV10 and rev-vdW-DF2 agree on its charge at mid-gap. From the vacuum, the 4 functionals' (+2/+1) levels span 0.19 eV, or 12% of HSE06's gap. From the vacuum, the 4 functionals' (+1/0) levels span 0.35 eV, or 23% of HSE06's gap. From the vacuum, the 2 functionals' (0/-1) levels span 0.03 eV, or 2% of HSE06's gap.", "states": [{"charge": 2, "method": "HSE06", "net_spin_μB": 1, "structure": "One Bi lies 1.68 Å beyond the sheet's outer plane of atoms, in line with a site of Se on the sheet's far side along the normal, with 3 Se at 2.67 Å. Of the host's atoms, these have drawn apart: Se–Sn from 2.70 to 3.17 Å and Se–Sn from 2.70 to 3.18 Å (×2). The sheet bends by 0.2 Å across the cell.", "largest_moments_μB": ["Bi 0.07"], "Bader_charges_e": ["Bi +1.08"], "one_electron_levels_in_the_gap_eV": {"HSE06": ["1.13: up, filled, 63% on Se, 31% on Sn, 6% on Bi", "1.31: down, empty, 64% on Se, 32% on Sn"], "r²SCAN+rVV10 with spin–orbit coupling": ["0.74: filled", "0.81: empty"]}, "charge_correction_eV": 2.47, "nearest_atoms": ["Bi 0.00 0.00 3.40", "Se 1.93 1.10 1.90", "Se 0.01 -2.22 1.91", "Se -1.91 1.10 1.89", "Sn 1.99 -1.15 0.23", "Sn -1.97 -1.15 0.21", "Sn 0.01 2.28 0.21"], "next_states_found": [{"higher_by_eV": {"HSE06": 0.34}, "net_spin_μB": 1, "structure": "One Bi lies 1.59 Å beyond the sheet's outer plane of atoms, in line with a site of Sn along the normal, with 3 Se at 2.69 Å."}]}, {"charge": 1, "method": "HSE06", "net_spin_μB": 0, "structure": "One Bi lies 0.77 Å beyond the sheet's outer plane of atoms, in line with a site of Sn along the normal, with 3 Se at 2.81 Å and 1 Sn at 2.87 Å. Of the host's atoms, these have drawn apart: Se–Sn from 2.70 to 3.64 Å (×3).", "Bader_charges_e": ["Bi +0.87"], "one_electron_levels_in_the_gap_eV": {"HSE06": ["0.06: filled, 81% on Se, 14% on Sn, 5% on Bi"], "r²SCAN+rVV10 with spin–orbit coupling": []}, "charge_correction_eV": 0.62, "nearest_atoms": ["Bi 0.00 0.00 2.45", "Se 2.39 -1.38 1.94", "Se -2.39 -1.38 1.94", "Se 0.00 2.76 1.94", "Sn 0.00 0.00 -0.43"], "next_states_found": [{"higher_by_eV": {"HSE06": 0.43}, "net_spin_μB": 0, "structure": "One Bi lies 1.62 Å beyond the sheet's outer plane of atoms, in line with a site of Se on the sheet's far side along the normal, with 3 Se at 2.67 Å."}]}, {"charge": 0, "method": "HSE06", "net_spin_μB": 1, "structure": "One Bi lies 0.77 Å beyond the sheet's outer plane of atoms, in line with a site of Sn along the normal, with 3 Se at 2.79 (×2) and 2.82 Å and 1 Sn at 2.87 Å. Of the host's atoms, these have drawn apart: Se–Sn from 2.70 to 3.62 Å, Se–Sn from 2.70 to 3.64 Å and Se–Sn from 2.70 to 3.65 Å.", "Bader_charges_e": ["Bi +0.84"], "electrons_spread_over_the_cell": 1, "one_electron_levels_in_the_gap_eV": {"HSE06": ["0.06: up, filled, 81% on Se, 14% on Sn, 5% on Bi", "0.07: down, filled, 81% on Se, 14% on Sn, 5% on Bi"], "r²SCAN+rVV10 with spin–orbit coupling": ["0.01 (×2): filled"]}, "nearest_atoms": ["Bi 0.00 0.00 2.44", "Se 0.02 2.75 1.95", "Se -2.37 -1.39 1.95", "Se 2.40 -1.39 1.93", "Sn 0.02 -0.02 -0.43"], "next_states_found": [{"higher_by_eV": {"HSE06": 0.41}, "net_spin_μB": 1, "structure": "One Bi lies 1.63 Å beyond the sheet's outer plane of atoms, in line with a site of Se on the sheet's far side along the normal, with 3 Se at 2.65 (×2) and 2.78 Å."}, {"higher_by_eV": {"HSE06": 0.62}, "net_spin_μB": 3, "structure": "One Bi lies 1.62 Å beyond the sheet's outer plane of atoms, in line with a site of Se on the sheet's far side along the normal, with 3 Se at 2.67 Å. The sheet bends by 0.2 Å across the cell."}]}, {"charge": -1, "method": "HSE06", "net_spin_μB": 0, "structure": "One Bi lies 1.63 Å beyond the sheet's outer plane of atoms, in line with a site of Se on the sheet's far side along the normal, with 3 Se at 2.64 (×2) and 2.84 Å.", "Bader_charges_e": ["Bi +0.82"], "one_electron_levels_in_the_gap_eV": {"HSE06": ["1.02: filled, 64% on Se, 30% on Sn, 7% on Bi", "1.11: filled, 63% on Se, 27% on Sn, 10% on Bi"]}, "charge_correction_eV": 0.44, "nearest_atoms": ["Bi 0.00 0.00 3.26", "Se -0.37 -2.18 1.82", "Se 1.70 1.41 1.82", "Se -2.11 1.22 1.81", "Sn 1.77 -1.02 0.01", "Sn -2.15 -1.01 0.12", "Sn -0.20 2.37 0.12"]}], "lowest_neutral_shapes_of_the_search": [{"method": "r²SCAN+rVV10, roughly, in the small cell", "above_the_lowest_eV": 0.0, "net_spin_μB": 1, "structure": "One Bi lies 0.77 Å beyond the sheet's outer plane of atoms, in line with a site of Sn along the normal, with 3 Se at 2.77, 2.80 and 2.83 Å and 1 Sn at 2.88 Å. Of the host's atoms, these have drawn apart: Se–Sn from 2.71 to 3.63 Å, Se–Sn from 2.71 to 3.69 Å and Se–Sn from 2.71 to 3.71 Å."}, {"method": "r²SCAN+rVV10, roughly, in the small cell", "above_the_lowest_eV": 0.25, "net_spin_μB": 1, "structure": "One Bi lies 1.75 Å beyond the sheet's outer plane of atoms, in line with a site of Se on the sheet's far side along the normal, with 3 Se at 2.61, 2.76 and 2.95 Å."}, {"method": "r²SCAN+rVV10, roughly, in the small cell", "above_the_lowest_eV": 0.38, "net_spin_μB": 1, "structure": "One Bi lies 1.61 Å beyond the sheet's outer plane of atoms, in line with a site of Sn along the normal, with 3 Se at 2.63, 2.76 and 2.79 Å. Of the host's atoms, these have drawn apart: Se–Sn from 2.71 to 3.24 Å."}, {"method": "r²SCAN+rVV10, roughly, in the small cell", "above_the_lowest_eV": 0.54, "net_spin_μB": 3, "structure": "One Bi lies 1.82 Å beyond the sheet's outer plane of atoms, in line with a site of Sn along the normal, with 3 Se at 2.76 (×2) and 2.84 Å."}], "run_times": ["r²SCAN+rVV10 single point in our DFT code (36 atoms): 18 s on 4 vCPUs (AMD EPYC).", "r²SCAN+rVV10 rough relaxations of the search, up to eight in turn, in our DFT code, 18 runs (37 atoms): 54 to 9,518 s each on 4 vCPUs (AMD EPYC, Intel Xeon).", "relaxations with a learned potential, and not DFT (37 atoms): 12 s on one shared H100.", "relaxations with the learned potential PET-MAD, and not DFT (37 atoms): 60 s on 16 vCPUs (Intel Xeon).", "r²SCAN+rVV10 single point in our DFT code, 5 runs (108 to 109 atoms): 45 to 266 s each on 16 vCPUs (AMD EPYC, Intel Xeon).", "r²SCAN+rVV10 relaxation in our DFT code, 19 runs (109 atoms): 124 to 915 s each on 16 vCPUs (AMD EPYC, AMD EPYC 9755, Intel Xeon, Intel Xeon 6975P-C).", "HSE06 single point in our DFT code (108 atoms): 14 s on one H200.", "HSE06 relaxation in our DFT code, 8 runs (109 atoms): 14 to 53 s each on one H100.", "HSE06 relaxation in our DFT code, 5 runs (109 atoms): 212 to 1,268 s each on 16 vCPUs (AMD EPYC, Intel Xeon 6975P-C).", "HSE06 search for a lower electronic state in our DFT code, 4 runs (109 atoms): 36 to 49 s each on one H100.", "r²SCAN+rVV10 search for a lower electronic state in our DFT code, 3 runs (109 atoms): 367 to 1,238 s each on 16 vCPUs (Intel Xeon).", "screened hybrid single point in our DFT code (108 atoms): 36 s on one H200.", "screened hybrid single point with a search for a lower electronic state in our DFT code, 4 runs (109 atoms): 50 to 117 s each on one H100.", "rev-vdW-DF2 single point in our DFT code (108 atoms): 47 s on 16 vCPUs (AMD EPYC).", "rev-vdW-DF2 relaxation with a search for a lower electronic state in our DFT code, 4 runs (109 atoms): 193 to 599 s each on 16 vCPUs (Intel Xeon).", "r²SCAN+rVV10 spin–orbit single point in our DFT code (108 atoms): 14 s on one H200.", "r²SCAN+rVV10 spin–orbit single point with a search for a lower electronic state in our DFT code, 3 runs (109 atoms): 16 to 38 s each on one H100."]}